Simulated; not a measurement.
{"formula": "La2Mg2Co", "space_group": "P4/mmm", "property": "orbital make-up of the electronic states", "method": {"name": "r²SCAN, with Löwdin's projections of the states", "program": "our DFT code", "known_error": "In our tests on 61 crystals, our DFT code and VASP agreed within 0.05 eV on a centre and 1 point on a share nine times in ten, but another choice of orbitals often changes a share by 10 to 60% of itself, and typically moves a centre by 0.1 eV, or by 0.3 for an early metal's d and 0.7 for a metal's p."}, "notes": ["Our DFT code projects the states on free atoms' orbitals, made orthogonal by Löwdin's method, and our own script averages over energy, so counts and shares are approximate.", "A shell's centre is the mean energy of the middle 80% of its filled states, over all its element's atoms, and its marks are the means around their 10% and 90% points. Its count includes its share of the bonds, so a formally empty shell has one too.", "Energies are from the Fermi level, and states are counted down to −12 eV, or −17 for La 5d. A shell may have gaps between its marks, so its centre is a mean and needn't be a level. Weight in a distant band can pull a mark far out, and the centre too.", "Densities of states are of both spins, and are converged to about 5%, except beside narrow peaks and in dips. Those at the Fermi level are averaged over about 0.1 eV, so beside a steep edge they take in its tail.", "The rest of the states lies in shells that aren't named, such as most elements' outer s, or in no orbital, as between the atoms. Most metals' empty p shells aren't projected on, so their neighbours' counts and shares take in part of that weight.", "The d shell of La is wide enough to take in part of the neighbours' states, so its weight in the filled states and at the Fermi level can be too high.", "The f shell of La is empty in the free atom, so its count is mixed in from other states, and its weight in the filled states and at the Fermi level depends much on the projection.", "The remaining notes are on the crystal's structure and ground state.", "r²SCAN puts the magnetic metals Cr, Fe and Co too low in energy beside many of their compounds, so one that has been made can seem unstable, most of all where that element is among its competing phases."], "caution": "The crystal's structure or ground state is in some doubt; see the notes after the results.", "structure": {"cell": {"a": 5.191, "c": 5.22}, "sites": [["La", "2e", 0, 0.5, 0.5], ["Mg", "1a", 0, 0, 0], ["Mg", "1c", 0.5, 0.5, 0], ["Co", "1b", 0, 0, 0.5]], "relaxed_in": "r²SCAN", "starting_structure": "a calculated one from the Alexandria database"}, "values": {"filled_shells": {"La 5d": {"electrons_per_atom": 2.6, "centre_eV": -1.78, "lower_mark_eV": -3.1, "upper_mark_eV": -0.3}, "La 4f": {"electrons_per_atom": 0.2, "centre_eV": -1.31, "lower_mark_eV": -2.3, "upper_mark_eV": -0.3}, "Co 3d": {"electrons_per_atom": 8.0, "centre_eV": -1.91, "lower_mark_eV": -2.6, "upper_mark_eV": -1.1}}, "states_at_the_fermi_level_per_eV_per_atom": 0.77, "mean_states_per_eV_per_atom_in_ranges_from_the_fermi_level": {"−1.5 to 0 eV": 0.78, "−0.3 to 0 eV": 0.61, "0 to 0.3 eV": 0.97, "0 to 1.5 eV": 0.87}, "shares_at_the_fermi_level_percent": {"La 5d": 54, "Co 3d": 10, "La 4f": 5, "the rest": 31}, "states_at_the_fermi_level_per_eV_per_atom_of_its_element": {"La 5d": 1.03, "La 4f": 0.1, "Co 3d": 0.37}}, "ground_state": {"method": "r²SCAN", "program": "our DFT code", "energy_above_hull_meV_per_atom": 89, "magnetic_order": "ferromagnetic", "kind_of_order_is_decided_in_this_method": false}, "notes_on_the_results": {"notes": ["Within 1.5 eV of the Fermi level the density of states, per eV and atom and averaged over about 0.1 eV, is highest (1.12) at +0.25 eV. Within 1.5 eV of the Fermi level it is lowest (0.58) at −0.20 eV.", "The remaining notes are on the crystal's structure and ground state.", "The magnetic order is undecided, since the lowest states are too close to rank with confidence. DFT often gives a metal weak moments that the real one lacks, so this one's may not be real."]}, "run_times": {"this_property": ["Our DFT code, r²SCAN single point with density of states, 3 runs (5 atoms, 13×13×13 k-mesh for the density of states, spin-polarised): from 26 s (7×7×7 k-mesh) to 46 s (1,210 k-points) on 16 vCPUs (AMD EPYC), summing to 1.9 min."]}}